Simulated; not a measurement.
{"formula": "Cu3PS4", "space_group": "I-42m", "property": "dielectric response", "method": {"name": "r²SCAN perturbation theory, at 0 K", "program": "dft"}, "notes": ["In our tests on crystals that have gaps under 1.5 eV and no Pb or Bi, the electronic permittivity was up to 40% off.", "Our six compounds of Cu had electronic permittivities 15 to 38% too high.", "The indices and the reflectance, at normal incidence, hold well below the gap and above the vibrations, and the polarisability is by Clausius and Mossotti's relation. A single permittivity is a mean over directions, and the single index and the reflectance follow from the mean electronic permittivity. The principal indices are listed lowest first, and the birefringence is their spread.", "Tensors have x along a and y in the plane of a and b, and a Born tensor is that of the atom at its site's listed position, with a row for each direction of the field. An element's sites are numbered in the structure's order.", "The listed frequencies are harmonic, at Γ and transverse, with each degenerate set given once. Stability away from Γ wasn't calculated.", "The static permittivity is for a cell that keeps its shape, so it leaves out any part from a piezoelectric strain.", "The remaining notes are on the crystal's structure and ground state.", "r²SCAN puts Cu's and Ag's filled d levels too high, so such a compound's gap is typically 0.6 to 1.1 eV too narrow, and can close."], "caution": "Some of these results are doubtful; see the notes after them.", "values": {"static_permittivity": 10.7, "electronic_permittivity": 9.1, "ionic_permittivity": 1.61, "refractive_index": 3.02, "principal_refractive_indices": [3.002, 3.002, 3.044], "birefringence": 0.042, "reflectance_below_the_gap": 0.252, "electronic_polarisability_Å3_per_formula_unit": 23.9, "static_permittivity_tensor": [[10.8, 0, 0], [0, 10.8, 0], [0, 0, 10.6]], "electronic_permittivity_tensor": [[9.01, 0, 0], [0, 9.01, 0], [0, 0, 9.26]], "born_charges_e": [{"site": "Cu1", "mean": 0.68, "tensor": [[0.83, 0, 0], [0, 0.83, 0], [0, 0, 0.38]]}, {"site": "Cu2", "mean": 0.65, "tensor": [[0.65, -0.27, 0], [0.27, 0.65, 0], [0, 0, 0.64]]}, {"site": "P", "mean": 3.25, "tensor": [[3.23, 0, 0], [0, 3.23, 0], [0, 0, 3.3]]}, {"site": "S", "mean": -1.31, "tensor": [[-1.34, -0.6, 0.52], [-0.6, -1.34, 0.52], [0.57, 0.57, -1.24]]}], "infrared_active_frequencies_cm-1": [73, 112, 118, 177, 198, 274, 285, 293, 447, 464], "permittivity_that_each_adds": [0.06, 0.02, 0.02, 0.28, 0.07, 0.0, 0.01, 0.11, 0.7, 0.33], "other_optical_frequencies_cm-1": [94, 298, 308, 337, 361], "highest_polar_longitudinal_frequency_cm-1": 489}, "measured": ["Measured on Cu3PS4 (Pmn21): highest zone-centre phonon 539 cm⁻¹ (298 K, A' mode, IR and Raman)."], "structure": {"cell": {"a": 5.188, "c": 10.201}, "sites": [["Cu", "2a", 0, 0, 0], ["Cu", "4d", 0, 0.5, 0.25], ["P", "2b", 0, 0, 0.5], ["S", "8i", 0.232, 0.232, 0.3805]], "relaxed_in": "r²SCAN", "starting_structure": "a calculated one from the Open Quantum Materials Database"}, "ground_state": {"method": "r²SCAN", "program": "dft", "energy_above_hull_meV_per_atom": 6, "magnetic_order": "none"}, "notes_on_the_results": {"notes": ["The k-mesh may be coarse for the vibrations. It wasn't refined further, since a small error in their forces would change the static permittivity by under 4%.", "The least direct gap is only 1.36 eV in r²SCAN, whose gaps are usually too narrow, so the electronic permittivity and the figures that follow from it may be too large. In our tests r²SCAN's ε∞ was 7% above measurement in GaAs, but 29% in Cu₂O, whose band edge has d states.", "Of the 1.61 that the ions add to the mean permittivity, 0.70 comes from the vibration at 447 cm⁻¹ (kinetic energy 62% P and 38% S), 0.33 from that at 464 cm⁻¹ (63% P and 37% S) and 0.28 from that at 177 cm⁻¹ (48% Cu, 37% S and 15% P). The polar vibrations' mean frequency, weighted by what each adds and taken over inverse squares, is 284 cm⁻¹. That leaves out those under 118 cm⁻¹, which together add only 0.08.", "The lowest optical vibration's kinetic energy is 84% Cu and 16% S, and the highest one's 63% P and 37% S.", "The remaining notes are on the crystal's structure and ground state.", "The crystal lies 6 meV per atom above another structure of this formula, a measured one (COD 8104123) in space group Pmn2_1."], "on_the_method": {"known_error": "In our tests against measurements, in r²SCAN, electronic permittivities over 5, in transition metals' compounds, were typically 16% too high (12 crystals), and static ones under 20 in those compounds were 13% off (10, mostly measured at room temperature)."}}, "run_times": {"this_property": ["r²SCAN DFPT Γ-point phonons, permittivity and Born charges with their ground state (8 atoms, 144 k-points, further k-points of its own for the field's response): 47 s on 16 vCPUs (AMD EPYC)."]}}